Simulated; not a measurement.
{"series": "Tl on C in 4H-SiC", "what_changes": "the dopant's concentration, and with it the shape of its ordered array", "about": "These values are gathered from the members' own records, and the series may have further members that aren't given here. A pair of members is compared in the methods that have both. The methods disagree on it if two put it in opposite orders, each by more than any stated margin, and it's otherwise too close to tell if one is within that margin. Signs are counted likewise. A percentage is null where the mean size is within the margin. Agreement between methods doesn't show that they're right.", "quantities": [{"quantity": "free electrons for each dopant, with holes negative", "methods_and_checks": ["Plane-wave PAW calculations in VASP 6.6.1 (our patched build) of ordered supercells with the undoped lattice, on r²SCAN's structures (with rVV10 in a layered host), with no spin–orbit coupling. Our own script unfolds their bands onto the host's."], "members": [{"member": "1.56% of the C sites (7.6×10²⁰ cm⁻³)", "note": "It takes the site C 2b, beside 4 Si (hexagonal). Another site or form lies close, and the other methods might prefer it. In HSE06, r²SCAN, TASK and LAK it has a moment.", "HSE06": 0.0, "r²SCAN": 0.0, "TASK": 0.0, "LAK": 0.0}, {"member": "2.78% of the C sites (1.3×10²¹ cm⁻³)", "note": "It takes the site C 2b, beside 4 Si (hexagonal). Another site or form lies close, and the other methods might prefer it. In HSE06, TASK and LAK it has a moment. ", "HSE06": 0.0, "r²SCAN": 0.0, "TASK": 0.0, "LAK": 0.0}, {"member": "6.25% of the C sites (3.0×10²¹ cm⁻³)", "note": "It takes the site C 2b, beside 4 Si (hexagonal). The dopant's neighbours lie only 2.33 Å from the next dopant's, so this structure and its levels may be peculiar to this array. Another site or form lies close, and the other methods might prefer it. In HSE06, r²SCAN, TASK and LAK a band edge isn't well defined.", "HSE06": 0.0, "r²SCAN": 0.0, "TASK": 0.0, "LAK": 0.0}], "agreement": {"margin": 0.15, "all methods": {"on_each_member's_sign": {"agree": 0, "disagree": 0, "too_close_to_tell": 3}, "on_each_pair's_order": {"agree": 0, "disagree": 0, "too_close_to_tell": 3}}, "r²SCAN against HSE06": {"on_each_member's_sign": {"agree": 0, "disagree": 0, "too_close_to_tell": 3}, "on_each_pair's_order": {"agree": 0, "disagree": 0, "too_close_to_tell": 3}, "mean_difference": 0.0, "mean_absolute_difference_as_percent_of_the_mean_size": null, "mean_absolute_difference_in_changes_between_members_as_percent_of_their_mean_size": null}, "TASK against HSE06": {"on_each_member's_sign": {"agree": 0, "disagree": 0, "too_close_to_tell": 3}, "on_each_pair's_order": {"agree": 0, "disagree": 0, "too_close_to_tell": 3}, "mean_difference": 0.0, "mean_absolute_difference_as_percent_of_the_mean_size": null, "mean_absolute_difference_in_changes_between_members_as_percent_of_their_mean_size": null}, "LAK against HSE06": {"on_each_member's_sign": {"agree": 0, "disagree": 0, "too_close_to_tell": 3}, "on_each_pair's_order": {"agree": 0, "disagree": 0, "too_close_to_tell": 3}, "mean_difference": 0.0, "mean_absolute_difference_as_percent_of_the_mean_size": null, "mean_absolute_difference_in_changes_between_members_as_percent_of_their_mean_size": null}}}, {"quantity": "the change in the gap between the host's band edges, at the undoped lattice, in eV", "methods_and_checks": ["Plane-wave PAW calculations in VASP 6.6.1 (our patched build) of ordered supercells with the undoped lattice, on r²SCAN's structures (with rVV10 in a layered host), with no spin–orbit coupling. Our own script unfolds their bands onto the host's. None of these functionals has the carriers' dynamical screening, which narrows a real doped crystal's gap, and only the hybrid has part of their exchange. The gap's narrowing by carriers missed our check: for Si in β-Ga₂O₃ and Zn in GaAs, HSE06 gave only about 12% of that inferred from measurements, and the meta-GGAs about 5%. For 11 isovalent dopants in tetrahedral hosts and In₂O₃, HSE06's change of gap, with the lattice free, always had the measured sign, and a median error of 0.02 eV, or 18% (15 to 34% in the meta-GGAs). It missed our check on the differences between one host's dopants. The array's shape matters. For 147 dopants in two shapes of cell, scaled to one concentration, r²SCAN's change of gap differed by a median of 0.012 eV (28% of it), and for one in ten by over 0.04 eV, or more than its own size. The edges are the host's own, at Γ and at M, and each is the mean of any states that the dopant splits, at one k-point of the cell. Its own states, a split-off one or another valley may lie further into the gap."], "members": [{"member": "1.56% of the C sites (7.6×10²⁰ cm⁻³)", "note": "It takes the site C 2b, beside 4 Si (hexagonal). Another site or form lies close, and the other methods might prefer it. In HSE06, r²SCAN, TASK and LAK it has a moment.", "HSE06": 0.13, "r²SCAN": 0.13, "TASK": 0.125, "LAK": 0.107}, {"member": "2.78% of the C sites (1.3×10²¹ cm⁻³)", "note": "It takes the site C 2b, beside 4 Si (hexagonal). Another site or form lies close, and the other methods might prefer it. In HSE06, TASK and LAK it has a moment. ", "HSE06": 0.202, "r²SCAN": 0.199, "TASK": 0.178, "LAK": 0.143}, {"member": "6.25% of the C sites (3.0×10²¹ cm⁻³)", "note": "It takes the site C 2b, beside 4 Si (hexagonal). The dopant's neighbours lie only 2.33 Å from the next dopant's, so this structure and its levels may be peculiar to this array. Another site or form lies close, and the other methods might prefer it. In HSE06, r²SCAN, TASK and LAK a band edge isn't well defined."}], "agreement": {"margin": 0.01, "all methods": {"on_each_member's_sign": {"agree": 2, "disagree": 0}, "on_each_pair's_order": {"agree": 1, "disagree": 0}}, "r²SCAN against HSE06": {"on_each_member's_sign": {"agree": 2, "disagree": 0}, "on_each_pair's_order": {"agree": 1, "disagree": 0}, "mean_difference": -0.0015, "mean_absolute_difference_as_percent_of_the_mean_size": 0.9, "mean_absolute_difference_in_changes_between_members_as_percent_of_their_mean_size": 4.2}, "TASK against HSE06": {"on_each_member's_sign": {"agree": 2, "disagree": 0}, "on_each_pair's_order": {"agree": 1, "disagree": 0}, "mean_difference": -0.0145, "mean_absolute_difference_as_percent_of_the_mean_size": 8.7, "mean_absolute_difference_in_changes_between_members_as_percent_of_their_mean_size": 26.4}, "LAK against HSE06": {"on_each_member's_sign": {"agree": 2, "disagree": 0}, "on_each_pair's_order": {"agree": 1, "disagree": 0}, "mean_difference": -0.041, "mean_absolute_difference_as_percent_of_the_mean_size": 24.7, "mean_absolute_difference_in_changes_between_members_as_percent_of_their_mean_size": 50.0}}}, {"quantity": "the change in the gap once the lattice is free, in eV", "methods_and_checks": ["Plane-wave PAW calculations in VASP 6.6.1 (our patched build) of ordered supercells with the undoped lattice, on r²SCAN's structures (with rVV10 in a layered host), with no spin–orbit coupling. Our own script unfolds their bands onto the host's. None of these functionals has the carriers' dynamical screening, which narrows a real doped crystal's gap, and only the hybrid has part of their exchange. The gap's narrowing by carriers missed our check: for Si in β-Ga₂O₃ and Zn in GaAs, HSE06 gave only about 12% of that inferred from measurements, and the meta-GGAs about 5%. For 11 isovalent dopants in tetrahedral hosts and In₂O₃, HSE06's change of gap, with the lattice free, always had the measured sign, and a median error of 0.02 eV, or 18% (15 to 34% in the meta-GGAs). It missed our check on the differences between one host's dopants. The array's shape matters. For 147 dopants in two shapes of cell, scaled to one concentration, r²SCAN's change of gap differed by a median of 0.012 eV (28% of it), and for one in ten by over 0.04 eV, or more than its own size. The edges are the host's own, at Γ and at M, and each is the mean of any states that the dopant splits, at one k-point of the cell. Its own states, a split-off one or another valley may lie further into the gap. To that is added the undoped host's change of gap, in r²SCAN, under the strain that would free the doped cell."], "members": [{"member": "1.56% of the C sites (7.6×10²⁰ cm⁻³)", "note": "It takes the site C 2b, beside 4 Si (hexagonal). Another site or form lies close, and the other methods might prefer it. In HSE06, r²SCAN, TASK and LAK it has a moment.", "HSE06": 0.111, "r²SCAN": 0.112, "TASK": 0.106, "LAK": 0.088}, {"member": "2.78% of the C sites (1.3×10²¹ cm⁻³)", "note": "It takes the site C 2b, beside 4 Si (hexagonal). Another site or form lies close, and the other methods might prefer it. In HSE06, TASK and LAK it has a moment. ", "HSE06": 0.163, "r²SCAN": 0.161, "TASK": 0.14, "LAK": 0.104}, {"member": "6.25% of the C sites (3.0×10²¹ cm⁻³)", "note": "It takes the site C 2b, beside 4 Si (hexagonal). The dopant's neighbours lie only 2.33 Å from the next dopant's, so this structure and its levels may be peculiar to this array. Another site or form lies close, and the other methods might prefer it. In HSE06, r²SCAN, TASK and LAK a band edge isn't well defined."}], "agreement": {"margin": 0.01, "all methods": {"on_each_member's_sign": {"agree": 2, "disagree": 0}, "on_each_pair's_order": {"agree": 1, "disagree": 0}}, "r²SCAN against HSE06": {"on_each_member's_sign": {"agree": 2, "disagree": 0}, "on_each_pair's_order": {"agree": 1, "disagree": 0}, "mean_difference": -0.0005, "mean_absolute_difference_as_percent_of_the_mean_size": 1.1, "mean_absolute_difference_in_changes_between_members_as_percent_of_their_mean_size": 5.8}, "TASK against HSE06": {"on_each_member's_sign": {"agree": 2, "disagree": 0}, "on_each_pair's_order": {"agree": 1, "disagree": 0}, "mean_difference": -0.014, "mean_absolute_difference_as_percent_of_the_mean_size": 10.2, "mean_absolute_difference_in_changes_between_members_as_percent_of_their_mean_size": 34.6}, "LAK against HSE06": {"on_each_member's_sign": {"agree": 2, "disagree": 0}, "on_each_pair's_order": {"agree": 1, "disagree": 0}, "mean_difference": -0.041, "mean_absolute_difference_as_percent_of_the_mean_size": 29.9, "mean_absolute_difference_in_changes_between_members_as_percent_of_their_mean_size": 69.2}}}, {"quantity": "the lattice's mean linear strain over the dopants' density, in Å³", "methods_and_checks": ["r²SCAN in VASP 6.6.1 (our patched build): the stress of an ordered supercell, relaxed at the undoped lattice, over the host's stiffness. Against measured lattices, for 17 dopants in Si, Ge, diamond, GaAs, GaSb and two oxides, the median error in the strain over the dopants' density was 0.25 Å³, or 9%, with every sign right, which passed our check. In those oxides, Nb's in SrTiO₃ was 1% too large, and Sn's in In₂O₃ 37% too small. It has no layered host."], "members": [{"member": "1.56% of the C sites (7.6×10²⁰ cm⁻³)", "note": "It takes the site C 2b, beside 4 Si (hexagonal). Another site or form lies close, and the other methods might prefer it. In HSE06, r²SCAN, TASK and LAK it has a moment.", "r²SCAN": 7.82}, {"member": "2.78% of the C sites (1.3×10²¹ cm⁻³)", "note": "It takes the site C 2b, beside 4 Si (hexagonal). Another site or form lies close, and the other methods might prefer it. In HSE06, TASK and LAK it has a moment. ", "r²SCAN": 7.85}, {"member": "6.25% of the C sites (3.0×10²¹ cm⁻³)", "note": "It takes the site C 2b, beside 4 Si (hexagonal). The dopant's neighbours lie only 2.33 Å from the next dopant's, so this structure and its levels may be peculiar to this array. Another site or form lies close, and the other methods might prefer it. In HSE06, r²SCAN, TASK and LAK a band edge isn't well defined.", "r²SCAN": 7.43}]}]}